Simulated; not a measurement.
{"formula": "ZrAl3", "space_group": "I4/mmm", "property": "relaxed structure and ground state", "method": {"name": "vdW-DF-cx", "program": "VASP 6.6.1", "in_general": "The crystal is relaxed with density functional theory in VASP, a plane-wave PAW code, using vdW-DF-cx, a nonlocal van der Waals functional, with spin. DFT starts from a learned potential's guess (PET-MAD or PET-OMat) where that lies near the starting structure, and from the starting structure too where the guess goes far. A few collinear magnetic orders are tried wherever a moment survives, and the relaxation keeps the starting symmetry unless such an order lowers it. All this is at 0 K, for perfectly ordered crystals, without zero-point energy, spin–orbit coupling or a Hubbard U. VASP gives the energies, forces and stresses, and our own optimiser moves the atoms and the cell, with the stress corrected for the finite cutoff."}, "structure": {"cell": {"a": 3.998, "c": 17.231}, "sites": [["Zr", "4e", 0, 0, 0.1188], ["Al", "4c", 0, 0.5, 0], ["Al", "4d", 0, 0.5, 0.25], ["Al", "4e", 0, 0, 0.3748]], "relaxed_in": "vdW-DF-cx", "starting_structure": "a measured one from the Crystallography Open Database", "before_relaxation": {"space_group": "I4/mmm", "cell": {"a": 3.999, "c": 17.283}, "sites": [["Zr", "4e", 0, 0, 0.1189], ["Al", "4c", 0, 0.5, 0], ["Al", "4d", 0, 0.5, 0.25], ["Al", "4e", 0, 0, 0.375]]}}, "values": {"volume_Å3_per_atom": 17.22, "density_g_per_cm3": 4.15, "formation_energy_eV_per_atom": -0.501, "band_gap_eV": 0.0, "magnetic_order": "none"}, "measured": ["Measured at an unlisted temperature: a = 3.999 Å and c = 17.283 Å (Ma et al., Acta Crystallographica B, 1992; COD 2100751). The relaxed volume is 0.3% smaller. In the measured cell, the relaxed fractional coordinates put every atom within 0.01 Å of its measured place."], "notes_on_the_results": {"notes": ["Relaxed ZrAl₃: space group I4/mmm, 8 atoms in the primitive cell, 17.22 Å³ per atom, 4.15 g/cm³", "Neighbours: Zr has 12 Al (4 at 2.83, 4 at 2.86 and 4 at 3.02 Å) [cuboctahedron]. Al1 has 8 Al (4 at 2.83 and 4 at 2.94 Å) and 4 Zr at 2.86 Å [cuboctahedron]. Al2 has 8 Al (4 at 2.83 and 4 at 2.94 Å) and 4 Zr at 3.02 Å [cuboctahedron]. Al3 has 4 Zr at 2.83 Å and 8 Al at 2.94 Å [cuboctahedron]. The shortest Zr–Zr distance is 4.00 Å.", "Formation energy: −0.501 eV per atom, from hcp Zr (space group P6_3/mmc) and fcc Al (space group Fm-3m).", "Magnetism: no moments survive from a start with parallel spins.", "Band gap (vdW-DF-cx): none, so it is a metal. Its electrons could fill whole bands, but these overlap the next by at least 1.90 eV. The density of states at the Fermi level, averaged over about 0.1 eV, is 0.24 per eV per atom."]}, "run_times": {"this_calculation": ["VASP, vdW-DF-cx single point, 2 runs (8 atoms): 38 s (75 k-points, spin-polarised, light settings) and 38 s (400 k-points) on 16 vCPUs (AMD EPYC).", "The learned potential PET-OMat, finite-difference Hessian to precondition DFT's relaxation, 2 runs (8 atoms): 10 to 11 s each on 4 vCPUs (Intel Xeon).", "VASP, vdW-DF-cx relaxation, 2 runs (8 atoms, 3 steps): 85 s (144 k-points) and 2.2 min (400 k-points) on 16 vCPUs (AMD EPYC).", "VASP, vdW-DF-cx single point with band energies (8 atoms, 400 k-points, bands at 87 k-points): 76 s on 16 vCPUs (AMD EPYC).", "Together these used 1.7 vCPU-hours."]}}